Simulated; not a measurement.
{"formula": "Ti2NbMo3", "space_group": "Imma", "property": "plasma frequency and Fermi velocity", "method": {"name": "r²SCAN", "program": "The DFT code and BoltzTraP2 26.3.1", "known_error": "In our tests on 28 metals, its plasma frequencies missed the measured ones by 13% in the median and were mostly too high, most of all in the magnets Fe and FeSn, at 1.7 and 2.6 times the measured."}, "notes": ["The sums over the Fermi surface are at 300 K, without spin–orbit coupling. The plasma frequency is Drude's, unscreened. All electrons are taken to have one mean free path λ, which isn't calculated. Correlations that make electrons heavier are left out."], "caution": "Some of these results are doubtful; see the notes after them.", "structure": {"cell": {"a": 4.486, "b": 6.376, "c": 13.459}, "sites": [["Ti", "4e", 0, 0.25, 0.1671], ["Ti", "4e", 0, 0.25, 0.4964], ["Nb", "4e", 0, 0.25, 0.836], ["Mo", "4a", 0, 0, 0], ["Mo", "8h", 0, 0.0021, 0.6673]], "relaxed_in": "r²SCAN", "starting_structure": "a calculated one from the Alexandria database"}, "values": {"plasma_frequency_eV": 5.95, "rms_fermi_velocity_1e5_m_per_s": 3.81, "resistivity_times_mean_free_path_1e-16_ohm_m2": 5.97, "lowest_plasma_frequency_eV": 5.29, "highest_plasma_frequency_eV": 6.81, "resistivity_times_mean_free_path_along_best_axis_1e-16_ohm_m2": 4.8, "resistivity_times_mean_free_path_along_worst_axis_1e-16_ohm_m2": 7.23}, "ground_state": {"method": "r²SCAN", "program": "dft", "energy_above_hull_meV_per_atom": 73, "magnetic_order": "none"}, "notes_on_the_results": {"notes": ["The plasma frequency is 6.81 eV along b, 5.64 along c and 5.29 along a, with a root mean square of 5.95. On their own k-mesh, these sums have 1.50 states per eV and atom at the Fermi level.", "The resistivity times λ is 4.80 × 10⁻¹⁶ Ω m² along b, 6.42 along c and 7.23 along a, with a harmonic mean of 5.97.", "A check of the slopes at some points suggests that the interpolation makes the plasma frequency about 3% too low.", "The remaining notes are on the crystal's structure and ground state.", "The crystal's relaxation began in space group C2/c with 12 atoms in the primitive cell, and ended within 0.03 Å of the higher symmetry of space group Imma."]}, "run_times": {"this_property": ["r²SCAN single point with band energies, 29 runs (12 atoms, 250 k-points): from 13 s (bands at 330 k-points) to 93 s (bands at 1,067 k-points) on 16 vCPUs, summing to 22 min.", "BoltzTraP2, band interpolation and Boltzmann transport, 4 runs (12 atoms, 14 bands): from 6 s (124 irreducible k-points) to 25 s (2,209 irreducible k-points) on 4 vCPUs (Intel Xeon), summing to 51 s.", "BoltzTraP2, band interpolation and Boltzmann transport, 2 runs (12 atoms, 14 bands): 1.8 min (6,312 irreducible k-points) and 11 min (13,862 irreducible k-points) on 32 vCPUs.", "Together these used 13 vCPU-hours."]}}